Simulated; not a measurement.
{"formula": "Mg2NiF6", "space_group": "P4_2/mnm", "property": "relaxed structure and formation energy", "method": {"name": "r²SCAN+U (U = 2.4 eV on Ni)", "program": "dft", "known_error": "On oxides and halides with a U in our tests, it missed measured formation enthalpies by 0.03 eV per atom and volumes by 1% on average. Its competing phases and elements may have used one too. Put on one zero, their energies agreed within 0.13 meV per atom in nine of ten, but about one magnetic run in fifty ended in another state."}, "notes": ["A learned potential took the relaxation's first steps, and DFT finished it. No distortion of lower symmetry was looked for, except any that an order of spins or orbitals brings, so the crystal may be unstable against one.", "The hull is built from a list of measured and predicted phases of these elements, in the same method. Most of those were relaxed by a learned potential and then loosely by DFT, which in a few left the potential's cell as it was.", "The energies of the metals with a U, and of O₂, F₂ and Cl₂, each have a shift that is fitted to measured formation enthalpies.", "In our tests on fluorides of Cr and Co, the method favoured the metal's higher valence by about 0.2 eV per metal atom, which bears on the energy above the hull.", "A label such as F1 counts that element's sites, in the structure's order.", "The formation energy is relative to hcp Mg, Ni's fitted energy and F₂'s fitted energy.", "Our list of phases has no other structure of this formula, so none was compared.", "Its gap is called direct or indirect in the zone of the magnetic cell, which is twice as large as the crystal's primitive cell and folds its bands.", "In our tests on five chlorides and bromides, the gap in r²SCAN with a U was up to 1.5 eV too narrow. We have tested no fluoride, whose gap may be several eV too narrow.", "r²SCAN+U can choose the wrong magnetic order, or give one to a crystal that really has none."], "values": {"formation_energy_eV_per_atom": -3.334, "energy_above_hull_meV_per_atom": 2, "band_gap_eV": 5.53, "gap_is_direct": true, "least_direct_gap_eV": 5.53, "density_g_per_cm3": 3.73, "volume_Å3_per_atom": 10.95, "magnetic_order": "antiferromagnetic", "kind_of_order_is_decided_in_this_method": true, "net_moment_μB_per_formula_unit": 0.0, "dimensions_of_bonding": 3, "is_polar": false, "nearest_neighbours_Å": {"Mg–F": 1.98, "Ni–F": 2.0}, "neighbours": {"Mg": "6 F (2 at 1.98 and 4 at 1.99 Å) [MgF₆ octahedron, angles 80 to 99°]", "Ni": "6 F (2 at 2.00 and 4 at 2.02 Å) [NiF₆ octahedron, angles 80 to 100°]", "F1": "2 Mg at 1.99 Å and 1 Ni at 2.00 Å", "F2": "2 Mg at 1.98 and 1.99 Å and 1 Ni at 2.02 Å"}, "shortest_distances_of_other_pairs_Å": {"Mg–Ni": 3.05, "Mg–Mg": 3.06}, "lowest_mixture_of_other_formulas": [{"formula": "MgF2", "space_group": "P4_2/mnm", "share_of_atoms": 0.667, "formation_energy_eV_per_atom": -3.849, "structure_is_from": "the Materials Project"}, {"formula": "NiF2", "space_group": "P4_2/mnm", "share_of_atoms": 0.333, "formation_energy_eV_per_atom": -2.309, "structure_is_from": "the Materials Project"}], "energy_above_that_mixture_meV_per_atom": 2}, "structure": {"cell": {"a": 4.638, "c": 9.166}, "sites": [["Mg", "4e", 0, 0, 0.3331], ["Ni", "2a", 0, 0, 0], ["F", "4f", 0.3051, 0.3051, 0], ["F", "8j", 0.3019, 0.3019, 0.3315]], "relaxed_in": "r²SCAN+U (U = 2.4 eV on Ni)", "before_relaxation": {"source": "a calculated one from the Alexandria database", "space_group": "P4_2/mnm", "cell": {"a": 4.692, "c": 9.304}, "sites": [["Mg", "4e", 0, 0, 0.3326], ["Ni", "2a", 0, 0, 0], ["F", "4f", 0.305, 0.305, 0], ["F", "8j", 0.3023, 0.3023, 0.3319]]}}, "notes_on_the_results": {"notes": ["The lowest orders that were compared lie within 1 meV per magnetic atom of each other, so in this method the crystal would order only below about 10 K, if at all, unless other pairs of spins couple more strongly.", "Through its 6 F, Mg shares edges with 1 Mg and 1 Ni, and corners with 4 Mg (Mg–F–Mg 131°) and 4 Ni. Through its 6 F, Ni shares edges with 2 Mg, and corners with 8 Mg.", "The relaxed crystal is itself among the listed phases, one from Alexandria.", "Occupations of the d shells' natural orbitals, out of 1 for each spin, with U = 2.4 eV on Ni: Ni, majority 1.00 × 5 and minority 1.00 × 3, 0.10 × 2."]}, "run_times": {"relaxation_and_ground_state": ["The learned potential PET-OMat, first guess at the structure, which DFT may not use (18 atoms): 10 s on 4 vCPUs (Intel Xeon).", "r²SCAN+U single point, 9 runs: from 8 s (18 atoms, 36 k-points, light settings) to 26 s (18 atoms, 192 k-points, spin-polarised) on 4 vCPUs (AMD EPYC), summing to 2.4 min.", "r²SCAN+U single point, 3 runs (spin-polarised): from 12 s (36 atoms, 32 k-points, light settings) to 31 s (36 atoms, 96 k-points) on 16 vCPUs (AMD EPYC), summing to 57 s.", "r²SCAN+U relaxation (18 atoms, 75 k-points, spin-polarised, 6 steps): 12 s on 16 vCPUs (AMD EPYC).", "r²SCAN+U single point with band energies, 2 runs (36 atoms, 96 k-points, spin-polarised): 72 s (bands at 49 k-points) and 81 s (bands at 54 k-points) on 16 vCPUs (AMD EPYC).", "Together these used 69 vCPU-minutes."]}}